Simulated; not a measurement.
{"formula": "Na3Ca3ReO8", "space_group": "R-3m", "property": "orbital make-up of the electronic states", "method": {"name": "r²SCAN, with Löwdin's projections of the states", "program": "our DFT code", "known_error": "In our tests on 61 crystals, our DFT code and VASP agreed within 0.05 eV on a centre and 1 point on a share nine times in ten, but another choice of orbitals often changes a share by 10 to 60% of itself, and typically moves a centre by 0.1 eV, or by 0.3 for an early metal's d and 0.7 for a metal's p."}, "notes": ["Our DFT code projects the states on free atoms' orbitals, made orthogonal by Löwdin's method, and our own script averages over energy, so counts and shares are approximate.", "A shell's centre is the mean energy of the middle 80% of its filled states, over all its element's atoms, and its marks are the means around their 10% and 90% points. Its count includes its share of the bonds, so a formally empty shell has one too.", "What a shell has below the lowest energy that is counted, as in the 2s bands of N, O and F, is left out, so its count can be short.", "Energies are from the valence-band top, and states are counted down to −12 eV. A shell may have gaps between its marks, so its centre is a mean and needn't be a level. Weight in a distant band can pull a mark far out, and the centre too.", "The shares of the highest filled and the lowest empty state are means over any states that are degenerate with them. Those within 0.3 eV can differ, since a flatter band nearby can outweigh that state.", "The rest of the states lies in shells that aren't named, such as most elements' outer s, or in no orbital, as between the atoms. Most metals' empty p shells aren't projected on, so their neighbours' counts and shares take in part of that weight.", "The empty d shell of Ca is projected on for the shares, and not for the counts.", "The d shell of Ca is wide enough to take in part of the neighbours' states, so its weight in the filled states can be too high.", "These states are calculated without spin–orbit coupling, which would split Re 5d.", "The remaining notes are on the crystal's structure and ground state.", "The gap in r²SCAN is typically 20 to 30% too narrow, by our tests.", "With spin–orbit coupling a gap in r²SCAN is usually too narrow, so it needn't be nearer the real one than the gap without."], "structure": {"cell": {"a": 6.684, "c": 16.302}, "sites": [["Na", "9d", 0.5, 0, 0.5], ["Ca", "9e", 0.5, 0, 0], ["Re", "3a", 0, 0, 0], ["O", "6c", 0, 0, 0.2606], ["O", "18h", 0.1343, 0.8657, 0.0656]], "relaxed_in": "r²SCAN", "starting_structure": "a calculated one from the Alexandria database"}, "values": {"filled_shells": {"Re 5d": {"electrons_per_atom": 3.8, "centre_eV": -5.65, "lower_mark_eV": -5.8, "upper_mark_eV": -5.4}, "O 2p": {"electrons_per_atom": 5.1, "centre_eV": -2.27, "lower_mark_eV": -5.4, "upper_mark_eV": -0.4}}, "shares_within_0.3_eV_of_the_valence_band_top_percent": {"O 2p": 92, "Ca 3d": 4, "Re 5d": 1, "the rest": 4}, "shares_within_0.3_eV_of_the_conduction_band_bottom_percent": {"Re 5d": 53, "O 2p": 39, "Ca 3d": 2, "the rest": 5}, "shares_of_the_highest_filled_state_percent": {"O 2p": 97, "the rest": 3}, "shares_of_the_lowest_empty_state_percent": {"Re 5d": 56, "O 2p": 34, "Ca 3d": 1, "the rest": 9}}, "ground_state": {"method": "r²SCAN", "program": "our DFT code", "energy_above_hull_meV_per_atom": 47, "magnetic_order": "none"}, "run_times": {"this_property": ["Our DFT code, r²SCAN single point with density of states, 2 runs (15 atoms, 5×5×5 k-mesh, 10×10×10 k-mesh for the density of states): 15 to 22 s each on 16 vCPUs (Intel Xeon).", "Of these, the runs added for the analysis of the shells (methods run: r²SCAN) used 4.0 vCPU-minutes.", "Of these, the runs added for the analysis of the band edges (methods run: r²SCAN) used 5.9 vCPU-minutes.", "A calculation may also rest on runs that weren't added for it."]}}